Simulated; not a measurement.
{"material": "amorphous As₁₇Se₈₃", "nominal_atomic_percent": {"As": 17.0, "Se": 83.0}, "how_its_cells_were_made": "A learned potential (a NEP) cooled 6 melts of about 100 atoms (starting temperature 1200 K) at 0.7 K/ps, under 0.3 GPa, and another, PET-MAD, annealed them. VASP, in r²SCAN+rVV10 without spin, then relaxed each glass's atoms and volume at 0 K. The melts were cooled under a load, which was chosen to bring six trial glasses near their measured densities. So fast a quench leaves more disorder than a real glass has, and the composition may really crystallise or unmix.", "cell": "Number 3 of 5. One cell's values scatter about the glass's.", "atoms_in_the_cell": {"As": 18, "Se": 85}, "structure": {"method": "A learned potential's quench, last relaxed in r²SCAN+rVV10 by our DFT code.", "cubic_cell_side_angstrom": 14.572, "positions_angstrom": {"As": [[3.59, 3.68, 4.35], [9.89, 13.97, 6.81], [2.72, 13.96, 7.94], [4.71, 11.84, 13.48], [7.98, 5.82, 10.34], [4.45, 6.05, 7.04], [8.39, 8.5, 1.5], [14.5, 1.69, 13.68], [2.62, 7.65, 14.45], [12.93, 7.1, 11.91], [10.81, 13.09, 1.53], [9.53, 9.71, 8.44], [11.1, 1.61, 13.39], [3.62, 14.55, 4.91], [8.16, 0.99, 3.74], [10.1, 3.97, 1.76], [10.54, 3.14, 7.26], [1.09, 5.02, 12.57]], "Se": [[1.57, 10.88, 0.7], [5.43, 14.38, 10.65], [7.47, 0.03, 1.58], [14.01, 11.64, 11.59], [7.32, 8.78, 8.11], [7.85, 4.42, 1.01], [0.98, 5.85, 2.36], [7.26, 4.3, 8.53], [10.36, 4.52, 12.87], [4.74, 8.68, 13.92], [9.09, 3.75, 5.52], [12.76, 8.26, 3.15], [8.64, 10.31, 5.19], [14.08, 9.33, 9.09], [7.98, 0.76, 7.5], [10.48, 8.48, 10.29], [3.91, 0.7, 2.55], [9.26, 13.52, 4.49], [8.51, 11.57, 9.62], [13.94, 3.97, 8.39], [7.86, 10.85, 1.36], [2.24, 1.71, 12.95], [13.0, 13.4, 4.35], [14.28, 2.34, 4.26], [14.41, 6.87, 4.12], [5.94, 8.05, 4.1], [10.15, 1.69, 2.47], [1.04, 2.63, 7.45], [6.44, 13.55, 7.32], [0.77, 3.0, 0.91], [2.71, 10.16, 4.22], [3.29, 5.73, 13.13], [3.62, 6.06, 9.31], [2.36, 12.46, 13.77], [4.02, 8.42, 6.92], [11.93, 13.72, 13.93], [12.66, 11.95, 2.55], [3.1, 0.15, 10.17], [12.65, 10.45, 13.16], [8.85, 0.77, 13.13], [10.0, 11.15, 0.36], [11.51, 6.81, 1.86], [13.41, 3.21, 2.24], [5.81, 4.65, 4.25], [12.46, 4.49, 6.62], [0.45, 6.53, 10.81], [8.96, 11.24, 11.89], [7.96, 6.97, 6.82], [8.64, 0.62, 10.77], [12.84, 8.27, 7.48], [14.07, 14.19, 0.3], [6.4, 5.28, 12.04], [10.41, 5.29, 3.73], [0.51, 0.36, 8.16], [5.26, 3.36, 9.38], [0.45, 11.95, 6.5], [12.88, 11.38, 9.6], [6.09, 7.76, 1.72], [10.66, 14.09, 10.41], [9.16, 8.15, 4.94], [4.06, 2.03, 6.09], [2.5, 5.26, 5.76], [2.57, 8.19, 8.8], [1.75, 3.17, 11.16], [11.34, 6.89, 8.77], [11.6, 1.04, 6.61], [5.37, 14.13, 12.97], [0.34, 0.15, 3.85], [3.9, 8.91, 11.63], [5.86, 13.52, 5.05], [6.16, 10.27, 4.53], [3.09, 6.89, 2.11], [6.38, 3.25, 2.37], [5.99, 3.01, 11.58], [0.65, 9.92, 5.39], [12.72, 4.91, 12.97], [2.31, 11.91, 2.76], [11.98, 1.35, 11.16], [1.92, 11.73, 8.38], [8.79, 7.99, 13.68], [4.76, 11.08, 11.19], [13.69, 8.46, 13.78], [7.44, 9.47, 12.46], [5.35, 13.55, 1.87], [9.66, 4.1, 10.67]]}}, "density": {"method": "The volume that VASP's r²SCAN+rVV10 gave after the learned potential's quench.", "known_error": "It was about 4% under the measured density in 32 chalcogenide glasses and films.", "g_per_cm3": 4.33}, "thermal_conductivity": {"method": "Calculated by the harmonic theory of Allen and Feldman, in r²SCAN+rVV10 without spin, by our plane-wave PAW DFT code. That relaxed the cell's atoms again at its volume, to 0.003 eV/Å, and found its force constants by perturbation theory, at 300 eV and Γ. They were interpolated to 4×4×4 wavevectors, with the long-ranged forces of the Born charges. A mode's diffusivity sums its couplings to the others by the heat flux, and we gave that sum's delta function a Gaussian's standard deviation of 0.34 meV, which is four spacings of the lower half of the modes. The modes have Bose–Einstein statistics, and the structure is frozen at every temperature. Anharmonicity, the long free paths of sound waves, any electrons' heat and a film's interfaces are left out.", "known_error": "It usually reads low, and it failed its check on changes. For about 35 chalcogenide glasses and films at room temperature, it gave a median of about 0.75 of the measured value, and 0.6 to 1.15 for eight in ten. Most bulk selenides read about 0.7, as did Ge₂Sb₂Te₅, the best-measured film, while one laboratory's films and two Te-rich glasses mostly read high. It followed the changes among bulk Ge–Ga–Se glasses, but among like tellurides it did worse than assuming none. Other temperatures are unchecked, and many such glasses soften or crystallise below 600 K.", "cautions": ["Some of these results are doubtful; see the notes after them."], "at_300_k_w_per_m_k": 0.142, "along_x_y_and_z_at_300_k_w_per_m_k": [0.147, 0.136, 0.144], "by_temperature_w_per_m_k": {"100 K": 0.131, "150 K": 0.138, "200 K": 0.14, "250 K": 0.142, "300 K": 0.142, "400 K": 0.143, "500 K": 0.144, "600 K": 0.144}, "notes_on_the_results": {"cautions": ["In this cell, some interpolated modes away from Γ are imaginary, and are left out."]}}, "dielectric_response": {"method": "Perturbation theory in r²SCAN+rVV10 by our DFT code, on one shifted k-point, with the ions' part from the harmonic modes at Γ. One soft mode can dominate that part in a cell.", "known_error": "These weren't checked against measurements, and defect levels in a quenched cell's gap can inflate them. In 99 chalcogenide cells the electronic constant was a median 6% above that of a method in VASP, and the static one 9%. In this cell, the program warned that the k-points may be too few for this response.", "electronic_dielectric_constant": 8.07, "static_dielectric_constant": 11.2, "mean_born_charges_e": {"As": 1.65, "Se": -0.35}}, "notes_on_the_results": {"remarks": ["One melt gave no relaxation. The relaxation stalled."]}, "run_times": ["r²SCAN+rVV10 relaxation, perturbation theory with a field and Allen–Feldman sums in our DFT code (103 atoms): 1,409 s on 16 vCPUs (AMD EPYC)."]}